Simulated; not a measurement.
{"formula": "Ba5Pd6Ge6", "space_group": "Im-3m", "property": "relaxed structure and formation energy", "method": {"name": "r²SCAN", "program": "dft", "known_error": "On alloys and other crystals with few anions or none in our tests, it missed measured formation enthalpies by 0.05 eV per atom and volumes by 1.5% on average. Its competing phases and elements may have used any of our builds. Put on one zero, their energies agreed within 0.13 meV per atom in nine of ten, but about one magnetic run in fifty ended in another state."}, "notes": ["A learned potential took the relaxation's first steps, and DFT finished it. No distortion of lower symmetry was looked for, except any that an order of spins or orbitals brings, so the crystal may be unstable against one.", "The hull is built from a list of measured and predicted phases of these elements, in the same method. Most of those were relaxed by a learned potential and then loosely by DFT, which in a few left the potential's cell as it was.", "In our tests the cohesive energies of 22 transition metals missed by 0.4 eV per atom on average, and a compound carries its elements' errors in proportion.", "The states at the Fermi level are averaged over about 0.1 eV.", "A label such as Ba1 counts that element's sites, in the structure's order.", "The formation energy is relative to bcc Ba, fcc Pd (ferromagnetic in r²SCAN, unlike the real metal; the moments lower that metal by about 10 meV per Pd atom) and diamond Ge.", "Our list of phases has no other structure of this formula, so none was compared."], "structure": {"cell": {"a": 9.378}, "sites": [["Ba", "2a", 0, 0, 0], ["Ba", "8c", 0.25, 0.25, 0.25], ["Pd", "12d", 0.25, 0, 0.5], ["Ge", "12e", 0.3665, 0, 0]], "relaxed_in": "r²SCAN", "before_relaxation": {"source": "a guess, made by putting other elements into another crystal's structure, and relaxing or resizing it with learned potentials", "space_group": "Im-3m", "cell": {"a": 9.382}, "sites": [["Ba", "2a", 0, 0, 0], ["Ba", "8c", 0.25, 0.25, 0.25], ["Pd", "12d", 0.25, 0, 0.5], ["Ge", "12e", 0.3685, 0, 0]]}}, "values": {"formation_energy_eV_per_atom": -0.719, "energy_above_hull_meV_per_atom": 72, "cohesive_energy_eV_per_atom": 4.13, "band_gap_eV": 0.0, "states_at_fermi_level_per_eV_per_atom": 0.43, "unenhanced_sommerfeld_coefficient_mJ_per_K2_per_mol_of_atoms": 1.01, "density_g_per_cm3": 7.09, "volume_Å3_per_atom": 24.26, "magnetic_order": "none", "dimensions_of_bonding": 3, "is_polar": false, "nearest_neighbours_Å": {"Ge–Ge": 2.5, "Pd–Ge": 2.66, "Ba–Pd": 3.32, "Ba–Ge": 3.44}, "neighbours": {"Ba1": "6 Ge at 3.44 Å and 8 Ba at 4.06 Å", "Ba2": "6 Pd at 3.32 Å, 6 Ge at 3.49 Å and 2 Ba at 4.06 Å", "Pd": "4 Ge at 2.66 Å, 4 Pd at 3.32 Å and 4 Ba at 3.32 Å", "Ge": "1 Ge at 2.50 Å, 4 Pd at 2.66 Å and 5 Ba (1 at 3.44 and 4 at 3.49 Å)"}, "lowest_mixture_of_other_formulas": [{"formula": "BaPdGe", "space_group": "P2_13", "share_of_atoms": 0.706, "formation_energy_eV_per_atom": -0.822, "structure_is_by_analogy": true}, {"formula": "BaPd2Ge2", "space_group": "Cmcm", "share_of_atoms": 0.294, "formation_energy_eV_per_atom": -0.717, "structure_is_from": "Alexandria"}], "energy_above_that_mixture_meV_per_atom": 72}, "notes_on_the_results": {"notes": ["The relaxed crystal is itself among the listed phases, one built by analogy with a form of Ca₅Pd₆Ge₆.", "No lower state came from starting with parallel spins."]}, "run_times": {"relaxation_and_ground_state": ["The learned potential PET-MAD, first guess at the structure, which DFT may not use (17 atoms): 8 s on 4 vCPUs (Intel Xeon).", "r²SCAN single point, 5 runs (17 atoms): from 15 s (5×5×5 k-mesh, light settings) to 27 s (5×5×5 k-mesh, spin-polarised, light settings) on 4 vCPUs (Intel Xeon), summing to 1.8 min.", "r²SCAN relaxation (17 atoms, 5×5×5 k-mesh, 4 steps): 9 s on 16 vCPUs (Intel Xeon).", "r²SCAN single point with band energies (17 atoms, 5×5×5 k-mesh, bands at 29 k-points): 5 s on 16 vCPUs (AMD EPYC).", "Together these used 12 vCPU-minutes."]}}